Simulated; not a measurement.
{"material": "Sr on α-Ga₂O₃(0001)", "family": "contacts to zinc oxide and gallium oxide", "design": {"semiconductor": "alpha-Ga2O3", "face": "(0001)", "contact": "Sr"}, "name": "Sr on α-Ga₂O₃(0001)", "semiconductor": "alpha-Ga2O3", "semiconductor_face": "(0001)", "contact": "Sr", "contact_structure": "fcc", "contact_space_group": "Fm-3m", "spin": "none, so any magnetic order is left out", "terminating_element": null, "segregated_element": null, "method": "Periodic cells of alternating semiconductor and contact, each with two interfaces and its own orientation of the contact, which takes the strain. The learned potential PET-MAD chose each cell's endings and arrangement. Our DFT code then relaxed all but the semiconductor's middle in r²SCAN (PAW, 480 eV). A barrier joins r²SCAN's Fermi level to the bulk's HSE06 band edges through the electrostatic potential in that middle, with spin–orbit coupling in the valence edge. It and the interface energy are means of the cell's two interfaces. The interface energy is against the bulk semiconductor and the strained contact, whose strain energy is the learned potential's, at the chemical potentials given, which are in the middle of any range that is left free, and against the pure element for any added atoms. That with no reservoir has each cell at the potentials that favour it least, of those that the two crystals allow. A relaxation has settled once its forces are under 0.12 eV/Å and the next step promises under 0.03 eV, or once they are under 0.35 eV/Å and two steps have gained under 0.03 eV.", "check_against_measurements": {"summary": "This method failed its comparison with measurements on such contacts. Against published electron barriers of 28 contacts on ZnO and β-Ga₂O₃, it was 0.57 eV off (root mean square), and 0.28 eV too low on average. The difference between two contacts was 0.75 eV off, which is worse than the 0.25 eV of predicting none, as it makes barriers vary with the metal far more than measured ones do. Compounds and interface energies are unchecked. That comparison came before the search was made to favour stoichiometric faces, and a rerun of most of its cases was still worse than predicting none. The calculated gaps of ZnO and β-Ga₂O₃ are only 2.50 and 4.19 eV, against a measured 3.35 (as quoted in Allen's thesis, University of Canterbury, 2008) and 4.88 (as quoted by Mock et al., Physical Review B 96, 245205, 2017), so hole barriers are probably too low. So these values are this method's, and aren't known to be a real contact's.", "properties": {}}, "notes": ["every interface is clean and at 0 K; the search lets the outer 3 to 4 Å of each crystal mix, which for a reactive metal can take up most or all of the contact, as that may be only 11 Å thick", "the search is short and can miss the lowest arrangement, and the barriers have no image lowering or band bending", "the k-mesh is shifted to leave out the zone's centre, so states at a band's very edge aren't sampled; a negative barrier means that the Fermi level lies in the band, and its size is rough", "VASP supplied the band edges' small steps from the k-mesh to the true extrema, and the spin–orbit shift", "in choosing the cells, any more or less O than a stoichiometric face has was priced at whichever end of the semiconductor's range of chemical potentials favours it least"], "caution": "Some of these results are doubtful; see the notes after them.", "electron_barrier_eV": -0.17, "hole_barrier_eV": 4.8, "hse06_band_gap_eV": 4.62, "interface_energy_J_per_m2": -3.1, "interface_energy_with_no_reservoir_J_per_m2": -1.92, "values_are": "means over the cells", "cells_without_a_result": 0, "barrier_standard_error_eV": 0.59, "barrier_standard_error_is": "from the difference between a cell's two interfaces", "chemical_potentials_against_the_elements_eV": {"Ga": -2.59, "O": -1.72, "Sr": 0.0}, "cells": [{"contact_face": "(111)", "contact_strains_percent": [0.1, 0.1], "area_angstrom2": 64.5, "formula": "Ga61O97Sr21", "electron_barrier_eV": -0.17, "hole_barrier_eV": 4.8, "interface_energy_J_per_m2": -3.1, "rough_electron_barriers_at_the_semiconductors_upper_and_lower_faces_from_the_field_in_its_middle_eV": [0.42, -0.77], "k_mesh": [4, 4, 1], "largest_force_eV_per_angstrom": 0.102, "relaxation_settled": true, "thickest_mixed_layer_angstrom": 5.3, "contact_atoms": 21, "contact_atoms_over_3.6_angstrom_from_the_semiconductors": 5, "structure_from_the_learned_potential": {"lattice_angstrom": [[0.0, 8.633, 0.0], [-7.476, -4.317, 0.0], [-0.484, 3.725, 40.446]], "species": ["O", "Sr", "Sr", "O", "Sr", "O", "O", "Ga", "O", "Ga", "Sr", "O", "O", "Sr", "Ga", "Ga", "Ga", "Ga", "O", "O", "O", "O", "O", "O", "O", "O", "O", "Ga", "Ga", "Ga", "Ga", "Ga", "Ga", "O", "O", "O", "O", "O", "O", "O", "O", "O", "Ga", "Ga", "Ga", "Ga", "Ga", "Ga", "O", "O", "O", "O", "O", "O", "O", "O", "O", "Ga", "Ga", "Ga", "Ga", "Ga", "Ga", "O", "O", "O", "O", "O", "O", "O", "O", "O", "Ga", "Ga", "Ga", "Ga", "Ga", "Ga", "O", "O", "O", "O", "O", "O", "O", "O", "O", "Ga", "Ga", "Ga", "Ga", "Ga", "Ga", "O", "O", "O", "O", "O", "O", "O", "O", "O", "Ga", "Ga", "Ga", "Ga", "Ga", "Ga", "O", "O", "O", "O", "O", "O", "O", "O", "O", "Ga", "Ga", "Ga", "Ga", "Ga", "Ga", "O", "O", "O", "O", "O", "O", "O", "O", "O", "Ga", "Ga", "Ga", "Ga", "Ga", "Ga", "O", "O", "O", "O", "O", "O", "O", "O", "O", "Ga", "Ga", "Ga", "Ga", "Ga", "Ga", "O", "O", "O", "O", "O", "O", "O", "Sr", "Sr", "Sr", "Sr", "Ga", "O", "O", "Sr", "Sr", "Sr", "Sr", "Sr", "Sr", "Sr", "Sr", "Sr", "Sr", "Sr", "Sr"], "cartesian_positions_angstrom": [[-1.797, -0.056, -16.434], [-1.748, -0.097, -13.965], [-5.259, 2.427, -13.486], [-6.929, 4.35, -13.466], [-5.956, -2.085, -13.355], [-2.818, 1.607, -12.542], [-5.191, 0.056, -12.246], [-6.948, 0.583, -11.598], [-2.303, -1.034, -11.518], [-3.582, 0.378, -11.398], [-2.47, 3.656, -11.329], [-0.02, 2.994, -11.351], [-4.963, 3.115, -11.251], [-7.37, 4.055, -11.14], [-4.903, 5.804, -10.478], [-2.386, 7.182, -9.672], [-4.977, 2.796, -9.459], [-7.48, -1.475, -9.482], [-3.474, 0.077, -9.418], [-3.324, 5.639, -9.292], [-0.916, 1.302, -9.062], [-5.943, 1.293, -9.073], [-0.679, 7.148, -9.05], [-3.178, 2.814, -9.021], [-0.867, 4.388, -9.032], [-5.778, 4.442, -8.974], [-5.701, -1.622, -8.968], [-4.955, -0.025, -8.134], [-2.496, 4.338, -8.048], [-0.025, 8.607, -7.987], [-7.466, 1.398, -7.779], [-2.449, 1.498, -7.721], [-5.062, -2.893, -7.503], [-4.186, 1.312, -6.864], [-4.17, -1.347, -6.86], [-1.594, 0.013, -6.822], [-1.72, 5.658, -6.817], [-6.495, -0.028, -6.797], [-6.707, 2.951, -6.791], [-4.034, 4.325, -6.79], [-1.727, 2.999, -6.75], [-6.758, -3.006, -6.701], [-0.015, 2.912, -5.875], [-2.473, -1.437, -5.913], [-4.988, 2.836, -5.909], [-4.986, -0.004, -5.312], [-7.465, -4.309, -5.226], [-2.494, 4.314, -5.272], [-3.25, -0.127, -4.54], [-0.766, 1.575, -4.501], [-3.477, 2.864, -4.537], [-5.721, 4.184, -4.52], [-3.256, 5.887, -4.536], [-5.951, -1.448, -4.534], [-0.755, 4.2, -4.514], [-5.742, 1.56, -4.535], [-0.977, 7.192, -4.527], [-2.492, 1.439, -3.657], [-4.984, -2.878, -3.657], [0.0, 5.755, -3.657], [0.0, 2.878, -3.064], [-2.492, -1.439, -3.064], [-4.984, 2.878, -3.064], [-6.72, 0.128, -2.24], [-1.736, 2.75, -2.24], [-6.498, -2.878, -2.24], [-1.736, 0.128, -2.24], [-4.228, -1.567, -2.24], [-1.513, 5.755, -2.24], [-4.228, 4.445, -2.24], [-6.72, 2.75, -2.24], [-4.005, 1.439, -2.24], [-4.984, 0.0, -1.417], [-7.476, -4.316, -1.417], [-2.492, 4.316, -1.417], [-2.492, 1.439, -0.823], [-4.984, 5.755, -0.823], [-7.476, 1.439, -0.823], [-0.757, 1.311, 0.0], [-5.741, -1.311, 0.0], [-0.979, 4.316, 0.0], [-3.249, 5.627, 0.0], [-0.757, 7.322, 0.0], [-3.471, 0.0, 0.0], [-5.741, 1.311, 0.0], [-3.249, 3.006, 0.0], [-5.963, 4.316, 0.0], [0.0, 2.878, 0.823], [-2.492, -1.439, 0.823], [-4.984, 2.878, 0.823], [-4.984, 0.0, 1.417], [-7.476, -4.316, 1.417], [-2.492, 4.316, 1.417], [-4.228, 1.567, 2.24], [-6.72, -0.128, 2.24], [-4.005, -1.439, 2.24], [-6.72, -2.75, 2.24], [-1.736, -0.128, 2.24], [-6.498, 2.878, 2.24], [-1.736, 5.884, 2.24], [-4.228, 4.188, 2.24], [-1.513, 2.878, 2.24], [-2.492, 1.439, 3.064], [-4.984, -2.878, 3.064], [0.0, 5.755, 3.064], [0.0, 2.878, 3.657], [-2.492, -1.439, 3.657], [-4.984, 2.878, 3.657], [-5.736, -1.572, 4.502], [-3.253, 0.121, 4.516], [-5.962, 1.451, 4.497], [-0.764, 7.069, 4.517], [-5.73, 4.439, 4.497], [-0.986, 1.441, 4.492], [-3.262, 2.746, 4.504], [-0.755, 4.45, 4.495], [-3.463, 5.757, 4.518], [-4.998, 0.008, 5.296], [-7.466, -4.307, 5.285], [-2.489, 4.304, 5.298], [-2.506, 1.453, 5.896], [-4.986, -2.889, 5.9], [0.01, 5.754, 5.892], [-6.727, -3.021, 6.705], [-1.741, 3.012, 6.719], [-6.495, -0.001, 6.711], [-1.52, 0.012, 6.751], [-1.739, 5.617, 6.767], [-4.21, -1.329, 6.781], [-6.74, 2.99, 6.777], [-4.018, 4.33, 6.79], [-4.219, 1.295, 6.784], [-2.466, 7.197, 7.428], [-7.473, -1.449, 7.537], [-4.992, 2.868, 7.598], [-0.018, 0.017, 8.124], [-2.514, 4.309, 8.144], [-4.995, -0.033, 8.139], [-5.972, -1.447, 8.915], [-0.787, 1.547, 8.938], [-3.483, 2.924, 9.012], [-5.82, 4.153, 9.009], [-0.809, 4.203, 8.964], [-5.73, 1.525, 9.006], [-1.018, 7.144, 9.032], [-3.303, 5.838, 9.197], [-3.261, -0.09, 9.128], [-7.406, 1.4, 9.833], [-2.574, 1.54, 9.895], [-5.022, 5.568, 9.953], [-2.497, 7.205, 10.214], [-0.028, 2.893, 10.338], [-5.127, 2.831, 10.499], [-6.885, 2.734, 11.231], [-6.03, -2.218, 11.268], [-4.043, 1.505, 11.284], [-4.474, 4.332, 11.405], [-7.353, 0.191, 11.318], [-1.41, 1.992, 11.329], [-2.56, -1.308, 11.996], [-5.006, -0.408, 12.326], [-7.221, -3.81, 12.444], [-2.984, 2.998, 12.8], [-0.745, 6.01, 12.947], [-7.373, -0.846, 14.748], [0.09, 7.898, 14.755], [-3.617, 1.834, 15.06], [-5.923, 1.749, 15.801], [-2.457, 3.477, 16.314], [-6.221, -3.258, 15.998], [-2.235, -0.124, 15.487], [-7.247, -0.649, 19.43], [-3.567, 1.508, 19.709], [-7.303, 3.684, 19.819], [-3.561, 5.894, 19.543], [-1.148, 1.741, 23.216], [-4.811, -0.602, 23.055], [-1.196, 5.606, 23.152], [-4.557, 3.666, 23.29]]}, "structure_relaxed_in_r2scan": {"lattice_angstrom": [[0.0, 8.633, 0.0], [-7.476, -4.317, 0.0], [-0.543, 3.725, 40.55]], "species": ["O", "Sr", "Sr", "O", "Sr", "O", "O", "Ga", "O", "Ga", "Sr", "O", "O", "Sr", "Ga", "Ga", "Ga", "Ga", "O", "O", "O", "O", "O", "O", "O", "O", "O", "Ga", "Ga", "Ga", "Ga", "Ga", "Ga", "O", "O", "O", "O", "O", "O", "O", "O", "O", "Ga", "Ga", "Ga", "Ga", "Ga", "Ga", "O", "O", "O", "O", "O", "O", "O", "O", "O", "Ga", "Ga", "Ga", "Ga", "Ga", "Ga", "O", "O", "O", "O", "O", "O", "O", "O", "O", "Ga", "Ga", "Ga", "Ga", "Ga", "Ga", "O", "O", "O", "O", "O", "O", "O", "O", "O", "Ga", "Ga", "Ga", "Ga", "Ga", "Ga", "O", "O", "O", "O", "O", "O", "O", "O", "O", "Ga", "Ga", "Ga", "Ga", "Ga", "Ga", "O", "O", "O", "O", "O", "O", "O", "O", "O", "Ga", "Ga", "Ga", "Ga", "Ga", "Ga", "O", "O", "O", "O", "O", "O", "O", "O", "O", "Ga", "Ga", "Ga", "Ga", "Ga", "Ga", "O", "O", "O", "O", "O", "O", "O", "O", "O", "Ga", "Ga", "Ga", "Ga", "Ga", "Ga", "O", "O", "O", "O", "O", "O", "O", "Sr", "Sr", "Sr", "Sr", "Ga", "O", "O", "Sr", "Sr", "Sr", "Sr", "Sr", "Sr", "Sr", "Sr", "Sr", "Sr", "Sr", "Sr"], "cartesian_positions_angstrom": [[-1.733, -0.114, -16.498], [-1.772, -0.16, -14.069], [-5.273, 2.46, -13.575], [-6.966, 4.335, -13.443], [-6.016, -2.088, -13.418], [-2.817, 1.532, -12.545], [-5.225, 0.031, -12.164], [-6.972, 0.602, -11.633], [-2.335, -1.071, -11.434], [-3.59, 0.343, -11.408], [-2.497, 3.654, -11.585], [-0.081, 3.024, -11.352], [-4.964, 3.128, -11.28], [-7.392, 4.01, -11.172], [-4.931, 5.809, -10.456], [-2.404, 7.181, -9.616], [-4.957, 2.805, -9.502], [-7.512, -1.453, -9.514], [-3.444, 0.101, -9.314], [-3.398, 5.684, -9.162], [-0.905, 1.314, -9.031], [-5.931, 1.341, -9.01], [-0.7, 7.154, -8.988], [-3.172, 2.835, -9.026], [-0.853, 4.41, -8.975], [-5.78, 4.435, -8.961], [-5.731, -1.596, -8.956], [-4.971, -0.015, -8.121], [-2.493, 4.329, -8.05], [-0.012, 8.621, -7.983], [-7.47, 1.415, -7.767], [-2.465, 1.478, -7.766], [-5.038, -2.889, -7.534], [-4.181, 1.31, -6.819], [-4.193, -1.337, -6.807], [-1.581, 0.027, -6.785], [-1.726, 5.65, -6.771], [-6.499, -0.008, -6.757], [-6.723, 2.968, -6.735], [-4.029, 4.329, -6.751], [-1.743, 2.982, -6.732], [-6.731, -3.005, -6.681], [-0.02, 2.905, -5.89], [-2.474, -1.428, -5.912], [-4.981, 2.838, -5.915], [-4.988, -0.004, -5.316], [-7.462, -4.313, -5.24], [-2.495, 4.318, -5.286], [-3.254, -0.131, -4.507], [-0.759, 1.571, -4.479], [-3.476, 2.871, -4.508], [-5.726, 4.181, -4.486], [-3.252, 5.888, -4.505], [-5.958, -1.441, -4.502], [-0.759, 4.193, -4.492], [-5.737, 1.562, -4.506], [-0.981, 7.197, -4.496], [-2.492, 1.439, -3.657], [-4.984, -2.878, -3.657], [0.0, 5.755, -3.657], [0.0, 2.878, -3.064], [-2.492, -1.439, -3.064], [-4.984, 2.878, -3.064], [-6.72, 0.128, -2.24], [-1.736, 2.75, -2.24], [-6.498, -2.878, -2.24], [-1.736, 0.128, -2.24], [-4.228, -1.567, -2.24], [-1.513, 5.755, -2.24], [-4.228, 4.445, -2.24], [-6.72, 2.75, -2.24], [-4.005, 1.439, -2.24], [-4.984, 0.0, -1.417], [-7.476, -4.316, -1.417], [-2.492, 4.316, -1.417], [-2.492, 1.439, -0.823], [-4.984, 5.755, -0.823], [-7.476, 1.439, -0.823], [-0.757, 1.311, 0.0], [-5.741, -1.311, 0.0], [-0.979, 4.316, 0.0], [-3.249, 5.627, 0.0], [-0.757, 7.322, 0.0], [-3.471, 0.0, 0.0], [-5.741, 1.311, 0.0], [-3.249, 3.006, 0.0], [-5.963, 4.316, 0.0], [0.0, 2.878, 0.823], [-2.492, -1.439, 0.823], [-4.984, 2.878, 0.823], [-4.984, 0.0, 1.417], [-7.476, -4.316, 1.417], [-2.492, 4.316, 1.417], [-4.228, 1.567, 2.24], [-6.72, -0.128, 2.24], [-4.005, -1.439, 2.24], [-6.72, -2.75, 2.24], [-1.736, -0.128, 2.24], [-6.498, 2.878, 2.24], [-1.736, 5.884, 2.24], [-4.228, 4.188, 2.24], [-1.513, 2.878, 2.24], [-2.492, 1.439, 3.064], [-4.984, -2.878, 3.064], [0.0, 5.755, 3.064], [0.0, 2.878, 3.657], [-2.492, -1.439, 3.657], [-4.984, 2.878, 3.657], [-5.733, -1.567, 4.478], [-3.258, 0.127, 4.486], [-5.965, 1.448, 4.474], [-0.758, 7.072, 4.487], [-5.734, 4.444, 4.474], [-0.987, 1.439, 4.47], [-3.256, 2.75, 4.482], [-0.76, 4.455, 4.471], [-3.468, 5.755, 4.489], [-4.997, 0.011, 5.306], [-7.468, -4.306, 5.297], [-2.491, 4.31, 5.308], [-2.504, 1.456, 5.904], [-4.99, -2.88, 5.907], [0.004, 5.759, 5.901], [-6.73, -3.007, 6.684], [-1.733, 3.018, 6.691], [-6.502, 0.003, 6.69], [-1.519, 0.008, 6.718], [-1.752, 5.633, 6.736], [-4.211, -1.315, 6.746], [-6.731, 3.004, 6.737], [-4.014, 4.331, 6.754], [-4.229, 1.304, 6.745], [-2.475, 7.21, 7.455], [-7.476, -1.44, 7.565], [-4.989, 2.877, 7.605], [-0.016, 0.025, 8.13], [-2.51, 4.32, 8.15], [-4.996, -0.024, 8.146], [-5.976, -1.432, 8.899], [-0.786, 1.552, 8.92], [-3.471, 2.913, 8.956], [-5.805, 4.171, 8.964], [-0.807, 4.217, 8.946], [-5.737, 1.541, 8.962], [-1.011, 7.147, 8.984], [-3.305, 5.866, 9.14], [-3.241, -0.086, 9.064], [-7.394, 1.413, 9.846], [-2.586, 1.556, 9.91], [-5.008, 5.553, 9.971], [-2.48, 7.221, 10.191], [-0.016, 2.906, 10.375], [-5.135, 2.821, 10.508], [-6.893, 2.764, 11.195], [-6.027, -2.239, 11.268], [-4.053, 1.475, 11.235], [-4.418, 4.318, 11.337], [-7.298, 0.212, 11.294], [-1.426, 2.035, 11.319], [-2.508, -1.263, 11.949], [-4.955, -0.44, 12.4], [-7.269, -3.818, 12.5], [-3.036, 2.969, 12.884], [-0.744, 6.006, 13.01], [-7.368, -0.867, 14.818], [0.08, 7.852, 14.713], [-3.612, 1.752, 15.012], [-5.896, 1.725, 15.835], [-2.491, 3.396, 16.374], [-6.238, -3.344, 16.072], [-2.248, -0.215, 15.589], [-7.232, -0.676, 19.346], [-3.527, 1.513, 19.736], [-7.281, 3.655, 19.838], [-3.537, 5.88, 19.539], [-1.126, 1.668, 23.321], [-4.77, -0.612, 23.096], [-1.199, 5.538, 23.205], [-4.534, 3.631, 23.302]]}}], "notes_on_the_results": {"notes": ["in cell 1 one or more of the contact's atoms have at least four O neighbours, as in their oxide, which the mixed layer's thickness can miss; the barrier is that of this reacted interface", "in cell 1 the two interfaces together hold much more O than the semiconductor's formula gives, as the search could add and remove atoms; a real contact with less O to draw on could have another barrier", "at electron barriers under 0.27 eV the Fermi level is inside r²SCAN's own conduction band, whose electrons may hold the barrier up", "in its cell the two crystals have mixed, so the interface isn't abrupt: the barrier there is that of the mixed layer found, and not of the contact's own crystal and face, and the interface energy includes the heat of that reaction, as far as this thin cell and short search let it go", "the search could add or remove atoms at the chemical potentials given, as if from a reservoir, and the interface energy includes what that gained; had the two crystals been their only source, with pure elements left over, the same cells would give −1.92 J/m², or less if those elements reacted in turn"]}, "run_times": ["structure search with the learned potential PET-MAD (179 atoms): 715 s on 16 vCPUs (AMD EPYC).", "r²SCAN relaxation in our DFT code (179 atoms): 261 s on 16 vCPUs (AMD EPYC).", "r²SCAN single point in our DFT code (179 atoms): 1,462 s on 16 vCPUs (Intel Xeon)."]}